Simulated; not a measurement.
{"formula": "Sn2PTe", "space_group": "R-3m", "property": "plasma frequency and Fermi velocity", "method": {"name": "r²SCAN+rVV10", "program": "The DFT code and BoltzTraP2 26.3.1", "known_error": "In our tests on 28 metals, its plasma frequencies missed the measured ones by 13% in the median and were mostly too high, most of all in the magnets Fe and FeSn, at 1.7 and 2.6 times the measured."}, "notes": ["BoltzTraP2 interpolated the bands from 1513 irreducible k-points. The sums over the Fermi surface are at 300 K, without spin–orbit coupling. The plasma frequency is Drude's, unscreened. All electrons are taken to have one mean free path λ, which isn't calculated. Correlations that make electrons heavier are left out."], "structure": {"cell": {"a": 4.129, "c": 20.992}, "sites": [["Sn", "6c", 0, 0, 0.262], ["P", "3a", 0, 0, 0], ["Te", "3b", 0, 0, 0.5]], "relaxed_in": "r²SCAN+rVV10", "starting_structure": "a calculated one from the Open Quantum Materials Database"}, "values": {"plasma_frequency_eV": 6.15, "rms_fermi_velocity_1e5_m_per_s": 8.3, "resistivity_times_mean_free_path_1e-16_ohm_m2": 11.9, "lowest_plasma_frequency_eV": 5.52, "highest_plasma_frequency_eV": 6.45, "resistivity_times_mean_free_path_along_best_axis_1e-16_ohm_m2": 10.9, "resistivity_times_mean_free_path_along_worst_axis_1e-16_ohm_m2": 14.5}, "ground_state": {"method": "r²SCAN+rVV10", "program": "dft", "energy_above_hull_meV_per_atom": 64, "magnetic_order": "none"}, "notes_on_the_results": {"notes": ["The plasma frequency is 6.45 eV in the ab plane and 5.52 along c, with a root mean square of 6.15. On their own k-mesh, these sums have 0.54 states per eV and atom at the Fermi level.", "The resistivity times λ is 10.9 × 10⁻¹⁶ Ω m² in the ab plane and 14.5 along c, with a harmonic mean of 11.9."]}, "run_times": {"this_property": ["r²SCAN+rVV10 single point with band energies, 5 runs (4 atoms, 500 k-points): from 10 s (bands at 98 k-points) to 16 s (bands at 320 k-points) on 4 vCPUs, summing to 67 s.", "r²SCAN+rVV10 single point with band energies, 2 runs (4 atoms, 500 k-points): 6 s (bands at 512 k-points) and 31 s (bands at 1,513 k-points) on 16 vCPUs.", "BoltzTraP2, band interpolation and Boltzmann transport, 4 runs (4 atoms, 2 bands): from 6 s (98 irreducible k-points) to 19 s (1,513 irreducible k-points) on 4 vCPUs (AMD EPYC), summing to 39 s.", "Together these used 17 vCPU-minutes."]}}